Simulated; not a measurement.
{"material": "amorphous SiO₂/largely crystalline HfO₂ with an oxide layer of 50% Al and 50% Ca, at 3.6×10¹⁴ cations/cm²", "family": "thinner and thicker dipole layers between amorphous silica and largely crystalline hafnia", "design": {"dopant": "Al", "codopant": "Ca", "share": 50, "cations": 4}, "added_cations_1e14_per_cm2": {"Al": 1.81, "Ca": 1.81}, "method": "Learned potentials made this structure. NEP89 quenched the two films, and PET-MAD relaxed them, and then, with every mass set to 25 u, melted the middle of the stack at 5000 K, held it at 3200 K for 4.5 ps, cooled it to 1400 K in 9 ps and then to 100 K, and relaxed it. r²SCAN at 500 eV (PAW, Γ point, dipole correction) then relaxed it for up to 12 steps, towards 0.12 eV/Å. Atoms tagged 0 stayed where the potentials put them, and those tagged 2 moved as one body. The undoped stacks' and crystalline oxides' values were calculated beforehand in the DFT code, with the same PAW files. A threshold shift is the vacuum step of a blank, which is the same stack with a layer of HfO₂, less this stack's. The blank's layer has as many cations as this one. What HSE06 adds to the blank is taken from a blank with eight. No cell was tested for whether bonds still join the silica to the hafnia.", "check_against_measurements": "At this dose the method failed its check. With La, Al and Y, mean shifts from the blank were 0.165 V off, where predicting no shift gives 0.166, though the three came out in the measured order. From the stack with no layer, which wasn't the check's zero, they were 0.05 V off. The measured values were interpolated or scaled from other doses, and the other elements and quantities are unchecked at this one. Measured with Al alone, in other stacks: +40 mV for each 10¹⁴/cm² (Suarez-Segovia et al., IEEE Electron Device Letters), and +0.12 V for 0.56 nm of its oxide (Zheng et al., IEEE Transactions on Electron Devices, 2022). No measured shift was compared for Ca.", "limits": "There is no silicon channel, gate metal or fixed charge, and the layer was put at the interface by hand. The potentials have no explicit long-range electrostatics. PET-MAD's energies favour large dipoles more than r²SCAN's do, so it probably exaggerates differences between layers. The slab's free faces can set its gap. The melt's height is fixed by an assumed volume for each oxide, which the added thickness mostly repeats.", "note": "This is one small glass. Its step scatters from glass to glass by 0.6 to 1.2 V, depending on the layer, so only the mean of many is a prediction. A state's shares are as the DFT code divides it among the atoms, and another division would give other shares.", "zero_of_the_shifts": "The blank only adds HfO₂ to HfO₂, which should shift nothing, yet its vacuum step lies 0.21 ± 0.05 V from that of the stack with no layer, for an unknown cause. So the zero of these shifts is unsure by about that much, and those from the blank were mostly more negative than the measured ones.", "threshold_shift_of_all_cells_V": {"mean": -0.305, "standard_error": 0.076, "cells": 128, "mean_from_the_stack_with_no_layer": -0.091}, "r2SCAN": {"vacuum_step_hafnia_less_silica_eV": -2.429, "slab_gap_eV": 2.981, "highest_filled_state_shares": {"O": 0.95, "Si": 0.04, "Hf": 0.0, "Ca": 0.02, "Al": 0.0}, "lowest_empty_state_shares": {"O": 0.45, "Si": 0.0, "Hf": 0.55, "Ca": 0.0, "Al": 0.0}, "threshold_shift_V": 0.768, "largest_force_left_eV_per_angstrom": 0.098, "dopants": {"Al": {"effective_coordination_number": 4.39, "oxygen_bond_angstrom": 1.798, "share_of_its_oxygens_on_Si": 0.67, "share_of_its_oxygens_on_Hf": 0.44}, "Ca": {"effective_coordination_number": 4.23, "oxygen_bond_angstrom": 2.322, "share_of_its_oxygens_on_Si": 0.78, "share_of_its_oxygens_on_Hf": 0.56}}, "Si_O_Si_bridges": 39, "oxygens_on_one_Si": 18, "O_O_bonds": 0}, "structure_from_the_learned_potentials": {"cell_angstrom": [10.5, 10.5, 28.0], "elements": "O Si O O O O Si O O O Si O O O Si O O Si O Si O Si O O O Si O Si Si O Si Si O O O O Si O O O O O Si O O O O O Si Si Si Si O O O O O O O O Si O O Si Si Si O O Si O Si O O Hf O Hf Hf Hf Hf O Hf O Hf Hf O O Hf O Hf O Hf O Hf O O Hf O O O Hf O Hf O O O O O O O O O O Hf O O O O O O O O O O O Hf Hf Hf O Hf O O Hf O O O O Hf O Hf O Hf O O O Ca O O O Ca O O Al Al", "tags": "010100001001101001000101011101000010001111011110110101011011111010010011112211221221121212112222111112212221122121222111122212211112121112222121111111111", "positions_angstrom": [[2.121, 7.28, 5.391], [9.244, 3.193, 11.258], [10.264, 1.556, 8.126], [2.621, 0.746, 17.357], [2.691, 8.242, 7.88], [8.355, 8.876, 6.945], [4.831, 10.38, 6.274], [0.05, 10.174, 6.165], [6.762, 1.913, 12.765], [6.27, 8.581, 8.513], [0.687, 0.964, 6.902], [1.164, 10.193, 10.9], [1.342, 2.294, 10.09], [10.127, 7.461, 5.762], [1.468, 8.656, 11.266], [0.096, 8.623, 8.178], [5.405, 4.219, 6.541], [5.995, 7.114, 9.422], [1.073, 3.748, 7.731], [0.381, 2.865, 8.885], [3.674, 9.359, 5.696], [7.718, 3.416, 15.682], [3.021, 3.514, 5.868], [8.918, 1.592, 11.335], [0.8, 4.905, 5.407], [3.66, 1.865, 16.756], [7.599, 1.865, 15.62], [6.807, 3.526, 12.817], [0.868, 6.426, 5.975], [4.386, 6.116, 14.356], [1.425, 3.586, 6.155], [3.498, 0.993, 8.497], [4.831, 1.484, 5.8], [4.603, 10.494, 7.867], [7.777, 3.992, 11.568], [6.742, 6.724, 6.784], [9.913, 8.779, 6.715], [4.023, 2.496, 8.099], [3.39, 0.748, 10.065], [3.721, 6.058, 11.978], [10.049, 8.434, 14.889], [6.558, 3.844, 16.83], [6.857, 8.356, 7.027], [4.744, 7.691, 10.283], [2.902, 8.556, 11.973], [9.683, 3.62, 9.718], [7.328, 6.744, 10.163], [1.055, 6.288, 7.593], [4.199, 7.604, 11.769], [6.83, 8.735, 12.97], [1.317, 7.613, 8.483], [0.391, 7.551, 13.824], [0.813, 2.128, 5.752], [0.342, 8.054, 12.298], [2.126, 0.716, 7.645], [2.503, 1.459, 12.415], [5.332, 4.14, 12.766], [6.137, 9.443, 6.031], [10.224, 3.862, 12.302], [1.365, 7.525, 10.086], [2.06, 1.091, 10.941], [2.848, 4.024, 13.638], [7.532, 4.065, 14.2], [5.452, 5.758, 7.154], [7.992, 0.852, 12.463], [3.242, 7.932, 6.363], [4.287, 6.706, 6.547], [7.252, 9.956, 11.997], [4.372, 2.923, 6.556], [5.309, 5.519, 8.761], [4.048, 5.042, 13.211], [9.928, 6.214, 13.953], [1.491, 9.307, 16.467], [8.839, 7.339, 18.924], [2.557, 3.364, 20.588], [4.307, 4.778, 21.074], [6.071, 5.761, 17.441], [9.585, 3.687, 18.31], [4.307, 10.025, 21.087], [6.061, 5.89, 20.794], [5.967, 9.231, 18.0], [9.556, 3.36, 20.592], [0.807, 4.775, 21.074], [0.567, 7.454, 16.613], [4.969, 1.598, 17.685], [2.557, 0.638, 20.791], [8.982, 0.467, 18.172], [4.306, 8.651, 22.559], [2.359, 9.326, 18.372], [7.803, 3.403, 22.547], [3.632, 7.352, 15.655], [0.254, 7.483, 18.583], [9.558, 2.109, 22.176], [2.556, 8.612, 20.604], [4.304, 3.406, 22.545], [0.808, 10.024, 21.087], [10.469, 1.965, 17.738], [5.28, 8.29, 12.8], [0.6, 10.135, 18.948], [2.52, 5.032, 17.812], [4.198, 5.831, 16.829], [7.809, 4.776, 21.077], [0.807, 6.21, 22.605], [6.727, 7.402, 18.318], [4.308, 0.967, 22.604], [6.054, 3.366, 20.59], [6.055, 8.613, 20.604], [4.269, 9.773, 18.968], [7.224, 10.376, 16.996], [0.808, 0.966, 22.606], [0.81, 3.404, 22.545], [3.881, 1.714, 15.172], [2.557, 7.357, 22.183], [4.785, 4.526, 18.839], [7.813, 6.21, 22.608], [9.557, 0.633, 20.796], [6.059, 0.638, 20.794], [0.756, 4.623, 18.914], [7.998, 2.203, 18.654], [8.82, 0.526, 13.774], [7.205, 9.1, 14.579], [9.558, 5.888, 20.79], [9.555, 8.609, 20.603], [4.307, 6.211, 22.603], [6.06, 2.887, 18.57], [7.806, 10.023, 21.089], [6.058, 2.114, 22.175], [6.8, 6.267, 15.719], [8.248, 7.252, 14.903], [8.038, 5.129, 18.871], [1.243, 5.51, 16.384], [2.558, 2.114, 22.173], [9.011, 7.244, 16.886], [2.556, 5.89, 20.789], [2.558, 7.401, 17.583], [9.543, 0.0, 16.33], [0.874, 0.81, 16.282], [7.808, 0.964, 22.609], [9.559, 7.356, 22.183], [0.807, 8.651, 22.559], [6.059, 7.359, 22.185], [8.006, 9.436, 19.064], [7.802, 8.65, 22.561], [2.931, 3.28, 17.094], [0.426, 4.199, 14.391], [7.754, 7.398, 12.907], [1.825, 7.386, 14.559], [4.878, 8.645, 16.446], [8.91, 6.154, 11.423], [1.215, 2.034, 14.822], [9.115, 3.989, 16.327], [8.002, 0.179, 15.32], [2.757, 2.259, 13.915]]}, "structure_after_r2SCAN": {"cell_angstrom": [10.5, 10.5, 28.0], "elements": "O Si O O O O Si O O O Si O O O Si O O Si O Si O Si O O O Si O Si Si O Si Si O O O O Si O O O O O Si O O O O O Si Si Si Si O O O O O O O O Si O O Si Si Si O O Si O Si O O Hf O Hf Hf Hf Hf O Hf O Hf Hf O O Hf O Hf O Hf O Hf O O Hf O O O Hf O Hf O O O O O O O O O O Hf O O O O O O O O O O O Hf Hf Hf O Hf O O Hf O O O O Hf O Hf O Hf O O O Ca O O O Ca O O Al Al", "tags": "010100001001101001000101011101000010001111011110110101011011111010010011112211221221121212112222111112212221122121222111122212211112121112222121111111111", "positions_angstrom": [[2.121, 7.28, 5.391], [9.191, 3.205, 11.263], [10.264, 1.556, 8.126], [2.485, 0.783, 17.377], [2.691, 8.242, 7.88], [8.355, 8.876, 6.945], [4.831, 10.38, 6.274], [0.05, 10.174, 6.165], [6.681, 1.957, 12.809], [6.27, 8.581, 8.513], [0.687, 0.964, 6.902], [1.123, 10.216, 10.891], [1.34, 2.31, 10.096], [10.127, 7.461, 5.762], [1.435, 8.681, 11.256], [0.096, 8.623, 8.178], [5.405, 4.219, 6.541], [6.003, 7.105, 9.42], [1.073, 3.748, 7.731], [0.381, 2.865, 8.885], [3.674, 9.359, 5.696], [7.626, 3.463, 15.734], [3.021, 3.514, 5.868], [8.84, 1.612, 11.376], [0.8, 4.905, 5.407], [3.529, 1.908, 16.795], [7.581, 1.905, 15.708], [6.743, 3.57, 12.839], [0.868, 6.426, 5.975], [4.271, 6.116, 14.406], [1.425, 3.586, 6.155], [3.498, 0.993, 8.497], [4.831, 1.484, 5.8], [4.603, 10.494, 7.867], [7.725, 4.014, 11.595], [6.742, 6.724, 6.784], [9.913, 8.779, 6.715], [4.023, 2.496, 8.099], [3.377, 0.752, 10.071], [3.629, 6.091, 12.018], [9.944, 8.451, 14.898], [6.439, 3.878, 16.86], [6.857, 8.356, 7.027], [4.78, 7.668, 10.333], [2.878, 8.602, 11.946], [9.661, 3.596, 9.725], [7.351, 6.734, 10.132], [1.055, 6.288, 7.593], [4.157, 7.619, 11.788], [6.738, 8.767, 13.012], [1.317, 7.613, 8.483], [0.308, 7.582, 13.838], [0.813, 2.128, 5.752], [0.318, 8.094, 12.314], [2.126, 0.716, 7.645], [2.456, 1.454, 12.432], [5.274, 4.198, 12.79], [6.137, 9.443, 6.031], [10.162, 3.896, 12.306], [1.35, 7.538, 10.092], [2.045, 1.099, 10.939], [2.768, 4.031, 13.644], [7.452, 4.096, 14.242], [5.452, 5.758, 7.154], [7.899, 0.89, 12.499], [3.242, 7.932, 6.363], [4.287, 6.706, 6.547], [7.141, 9.997, 12.046], [4.372, 2.923, 6.556], [5.309, 5.519, 8.761], [3.963, 5.061, 13.234], [9.849, 6.24, 13.944], [1.358, 9.339, 16.505], [8.71, 7.369, 18.955], [2.422, 3.376, 20.639], [4.173, 4.79, 21.124], [5.951, 5.801, 17.464], [9.456, 3.698, 18.363], [4.172, 10.037, 21.138], [5.927, 5.902, 20.844], [5.839, 9.259, 18.051], [9.421, 3.372, 20.643], [0.672, 4.788, 21.124], [0.443, 7.475, 16.646], [4.838, 1.643, 17.733], [2.422, 0.65, 20.842], [8.823, 0.499, 18.184], [4.171, 8.664, 22.61], [2.228, 9.362, 18.4], [7.669, 3.415, 22.597], [3.53, 7.371, 15.688], [0.12, 7.482, 18.624], [9.423, 2.122, 22.226], [2.422, 8.624, 20.654], [4.169, 3.418, 22.595], [0.674, 10.036, 21.138], [10.312, 1.978, 17.754], [5.197, 8.294, 12.87], [0.482, 10.155, 19.0], [2.396, 5.072, 17.863], [4.073, 5.864, 16.877], [7.674, 4.788, 21.128], [0.672, 6.222, 22.655], [6.6, 7.43, 18.366], [4.173, 0.979, 22.655], [5.92, 3.378, 20.64], [5.92, 8.625, 20.655], [4.136, 9.788, 19.019], [7.079, 10.409, 17.03], [0.673, 0.978, 22.656], [0.675, 3.416, 22.595], [3.785, 1.767, 15.217], [2.423, 7.369, 22.234], [4.642, 4.557, 18.893], [7.678, 6.222, 22.658], [9.422, 0.645, 20.847], [5.925, 0.65, 20.844], [0.626, 4.634, 18.965], [7.852, 2.234, 18.713], [8.719, 0.555, 13.817], [7.117, 9.117, 14.623], [9.424, 5.9, 20.84], [9.421, 8.622, 20.653], [4.173, 6.223, 22.654], [5.924, 2.938, 18.608], [7.671, 10.036, 21.14], [5.923, 2.126, 22.225], [6.682, 6.31, 15.754], [8.15, 7.253, 14.913], [7.902, 5.146, 18.917], [1.133, 5.532, 16.422], [2.424, 2.126, 22.224], [8.88, 7.302, 16.912], [2.421, 5.902, 20.839], [2.42, 7.432, 17.608], [9.422, -0.026, 16.373], [0.735, 0.831, 16.303], [7.673, 0.977, 22.66], [9.424, 7.368, 22.234], [0.673, 8.663, 22.61], [5.924, 7.371, 22.236], [7.88, 9.464, 19.107], [7.668, 8.662, 22.611], [2.8, 3.317, 17.148], [0.347, 4.215, 14.392], [7.67, 7.435, 12.922], [1.729, 7.421, 14.597], [4.766, 8.661, 16.506], [8.874, 6.171, 11.456], [1.128, 2.049, 14.848], [9.002, 4.068, 16.394], [7.894, 0.203, 15.356], [2.672, 2.268, 13.931]]}, "run_times": ["melt and quench of 2 cells with the learned potential PET-MAD, 64 runs (153 atoms): 3,004 to 7,152 s each on 4 vCPUs (AMD EPYC).", "r²SCAN relaxation, 128 runs (153 atoms): 80 to 699 s each on 16 vCPUs (AMD EPYC, Intel Xeon).", "HSE06 single point, 4 runs (153 atoms): 375 to 753 s each on 16 vCPUs (AMD EPYC, Intel Xeon)."]}